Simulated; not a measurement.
{"formula": "C3H4N4", "space_group": "P-1", "property": "effective masses", "method": {"name": "r²SCAN+rVV10 without spin–orbit coupling or phonons, as the bare bands' conductivity masses, averaged over each edge's carriers at 300 K", "program": "The DFT code and BoltzTraP2 26.3.1", "known_error": "We have no test on crystals of molecules or on bands as narrow as its electrons', whose masses depend strongly on the functional, and whose real carriers often hop as small polarons."}, "notes": ["A carrier's mass is the harmonic mean over directions.", "The distance to the next band is the least at one k-point, among the states within 0.1 eV of the edge.", "Coordinates of k are in the reciprocal axes of the conventional cell.", "The remaining notes are on the crystal's structure and ground state.", "In a crystal of molecules, the gap in r²SCAN+rVV10 was typically 35 to 45% narrower than by G₀W₀ in our tests."], "values": {"electron_mass_mₑ": 6.0, "electron_masses_by_direction_mₑ": {"at 10° from [01−1]": 4.0, "at 21° from [1−1−1]": 7.3, "at 3° from a": 8.6}, "electron_density_of_states_mass_mₑ": 9.1, "effective_density_of_conduction_states_at_300_K_per_cm3": 6.9e+20, "conduction_bottom_at": "zone-boundary point k = (0.5, 0.5, 0)", "distance_to_the_next_conduction_band_eV": 0.13, "hole_mass_mₑ": 1.9, "hole_masses_by_direction_mₑ": {"at 17° from [11−1]": 0.98, "at 23° from [1−10]": 2.0, "at 8° from [101]": 13}, "hole_density_of_states_mass_mₑ": 2.7, "effective_density_of_valence_states_at_300_K_per_cm3": 1.1e+20, "valence_top_at": "zone-boundary point k = (0.5, 0.5, 0.5)", "distance_to_the_next_valence_band_eV": 0.19}, "structure": {"cell": {"a": 5.042, "b": 6.057, "c": 6.766, "alpha": 85.29, "beta": 79.27, "gamma": 78.75}, "sites": [["C", "2i", 0.1083, 0.4871, 0.2024], ["C", "2i", 0.1925, 0.1226, 0.6876], ["C", "2i", 0.2929, 0.3228, 0.6353], ["H", "2i", 0.1941, 0.1479, 0.1654], ["H", "2i", 0.3088, 0.9577, 0.6475], ["H", "2i", 0.4522, 0.3021, 0.0473], ["H", "2i", 0.4967, 0.3212, 0.5471], ["N", "2i", 0.0583, 0.8721, 0.2083], ["N", "2i", 0.1441, 0.52, 0.687], ["N", "2i", 0.2115, 0.6792, 0.1495], ["N", "2i", 0.2704, 0.2948, 0.1427]], "relaxed_in": "r²SCAN+rVV10", "starting_structure": "a measured one from the Crystallography Open Database"}, "ground_state": {"method": "r²SCAN+rVV10", "program": "dft", "energy_above_hull_meV_per_atom": 246, "magnetic_order": "none"}, "notes_on_the_results": {"notes": ["The remaining notes are on the crystal's structure and ground state.", "Its volume ends 8% smaller than in the measured structure from which it began. The calculation leaves out thermal and zero-point expansion."]}, "run_times": {"this_property": ["r²SCAN+rVV10 single point with band energies, 6 runs (22 atoms, 60 k-points): from 4 s (bands at 1 k-point) to 10 s (bands at 320 k-points) on 16 vCPUs (AMD EPYC), summing to 45 s.", "BoltzTraP2, band interpolation and Boltzmann transport (22 atoms, 5 bands, 682 irreducible k-points): 12 s on 4 vCPUs (AMD EPYC).", "Together these used 13 vCPU-minutes."]}}